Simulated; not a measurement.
{"formula": "SrGeS2", "space_group": "C2/m", "property": "effective masses", "method": {"name": "r²SCAN+rVV10 without spin–orbit coupling or phonons, as the bare bands' conductivity masses, averaged over each edge's carriers at 300 K", "program": "The DFT code and BoltzTraP2 26.3.1"}, "notes": ["A carrier's mass is the harmonic mean over directions.", "The distance to the next band is the least at one k-point, among the states within 0.1 eV of the edge.", "Coordinates of k are in the reciprocal axes of the conventional cell."], "caution": "Some of these results are doubtful; see the notes after them.", "values": {"electron_mass_mₑ": 0.21, "electron_masses_by_direction_mₑ": {"along b": 0.087, "at 19° from [101]": 0.42, "at 14° from [10−1]": 1.9}, "electron_density_of_states_mass_mₑ": 0.4, "effective_density_of_conduction_states_at_300_K_per_cm3": 6.3e+18, "conduction_bottom_at": "zone-boundary point k = (1, 0, 0)", "distance_to_the_next_conduction_band_eV": 1.63, "hole_mass_mₑ": 0.22, "hole_masses_by_direction_mₑ": {"along b": 0.081, "at 21° from [101]": 0.86, "at 12° from [10−1]": 2.9}, "hole_density_of_states_mass_mₑ": 0.51, "effective_density_of_valence_states_at_300_K_per_cm3": 9e+18, "valence_top_at": "zone-boundary point k = (0, 0, 0.5)", "distance_to_the_next_valence_band_eV": 1.22}, "structure": {"cell": {"a": 13.946, "b": 4.342, "c": 7.658, "beta": 101.63}, "sites": [["Sr", "2a", 0, 0, 0], ["Sr", "2d", 0, 0.5, 0.5], ["Ge", "4i", 0.2491, 0, 0.5879], ["S", "4i", 0.1171, 0, 0.7067], ["S", "4i", 0.3885, 0, 0.7917]], "relaxed_in": "r²SCAN+rVV10", "starting_structure": "a calculated one from the Alexandria database"}, "ground_state": {"method": "r²SCAN+rVV10", "program": "dft", "energy_above_hull_meV_per_atom": 100, "magnetic_order": "none"}, "notes_on_the_results": {"notes": ["The gap of these bands, 0.41 eV, is well under HSE06's with spin–orbit coupling, 0.88, so a light band's mass is probably too light.", "The remaining notes are on the crystal's structure and ground state.", "In r²SCAN+rVV10, a gap as narrow as this crystal's is often half the real one, or less."], "on_the_method": {"known_error": "These bands' gap is far from HSE06's, which our tests don't cover, and a light band's mass can then be off by a factor of two or more."}}, "run_times": {"this_property": ["r²SCAN+rVV10 single point with band energies, 6 runs (8 atoms, 108 k-points): from 8 s (bands at 253 k-points) to 18 s (bands at 69 k-points) on 16 vCPUs (Intel Xeon), summing to 71 s.", "BoltzTraP2, band interpolation and Boltzmann transport (8 atoms, 2 bands, 526 irreducible k-points): 36 s on 4 vCPUs (AMD EPYC).", "Together these used 21 vCPU-minutes."]}}